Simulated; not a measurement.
{"material": "amorphous Mg₀.₇B₀.₃O₁.₁₅ on monolayer WS₂", "family": "amorphous insulators on monolayer channels", "design": {"channel": "WS2", "host": "Mg", "guest": "B", "share": 0.3, "nitrogen": 0}, "what": "one periodic stack of amorphous Mg₀.₇B₀.₃O₁.₁₅ and monolayer WS₂, with two interfaces", "formula": "Mg47W12B20H8O81S24", "method": "A stack is periodic, with one perfect trigonal prismatic sheet of 12 formula units between the two faces of a film of the insulator. The film was melted and quenched alone by the learned potential PET-MAD, with every mass set to 25 u, and four hydrogens on each face, which extra anions balance (two H₂O in an oxide). Restraints kept it within 21 Å, the anions apart, and each hydrogen on an anion near its face. That potential, with D3's dispersion, laid the sheet on the film and set the stack's height. Then r²SCAN+rVV10 relaxed its atoms for up to about eight steps at Γ, and r²SCAN at one other k-point lined up the sheet and the film's middle by the potentials at their atoms. The insulator's edges are medians over 6 cells of the glass alone, which PET-MAD quenched and r²SCAN relaxed. They are from PBE0 with 1/ε∞ of exact exchange, in one snapshot of PET-MAD's zero-point and 300 K vibrations. The sheet is cut from the 2H crystal, as r²SCAN+rVV10 relaxes that. Its edges are the free sheet's in HSE06, each moved as spin–orbit coupling moves r²SCAN's. The code is our DFT code, but for the crystal, the spin–orbit shifts and the glass's ε∞, which are VASP's.", "check_against_measurements": {"summary": "This method failed its check, against 20 barriers for holes by photoemission on MoS₂ and WS₂ of one or more layers. A change of insulator was 1.31 eV off (root mean square), where 0.5 was allowed and predicting no change gives 1.28. The values were 1.0 eV off, and the worst, one each of TiO₂ and ZnO, 2.5 eV. Three changes of channel on silica were 0.95 eV off, against 0.57. Six conduction edges by internal photoemission were from 0.4 eV too low to 1.4 eV too high. These figures are from before hydrogen was tethered to the anions in the melt. The channel's gap, which the barrier for electrons subtracts, is unchecked, as are the density, the permittivity and the bonds.", "properties": {}}, "caveats": ["The barriers rest on the dipoles of the film's faces, which the potential and the assumed amount of hydrogen set, and the standard errors leave that out. The potential feels no long-range field, and nothing keeps a film unpolarised. So a stack's barriers are for the film's middle, between faces whose own can differ by 2 eV. An insulator that is grown on a sheet may meet it quite differently, and its screening of the sheet's gap isn't included.", "A stack has a gap if r²SCAN gives it over 0.3 eV at its one k-point. The others are averaged in, and the mean is unsound if they are the majority.", "By our own rule, a cell is partly crystallised if its cations' strongest Bragg peak is over half a perfect crystal's. Glassy ones have 0.15 to 0.4 of it, and some lie between.", "The hybrid's gaps of these glasses can miss those of real films by about 2 eV either way. Silica's is 9.9 eV against a measured 8.9 (Afanas'ev and Stesmans, 2000).", "The quick quench leaves defects in some films, such as molecules of water, or silicon with under four anions."], "this_stack": {"electron_barrier_ev": 2.955, "hole_barrier_ev": 2.0, "r2scan_gap_at_one_k_point_ev": 2.366}, "mean_of_all_stacks": {"electron_barrier_ev": 3.022, "hole_barrier_ev": 1.932, "percent_with_a_gap": 100.0}, "partly_crystallised": false, "strongest_bragg_peak_of_the_cations": 0.143, "closest_pair_across_without_hydrogen": {"atoms": "S–Mg", "angstrom": 2.87}, "hydrogens_on_no_anion": 0, "quench_ps": 15.3, "structure_from_learned_potential": {"lattice_angstrom": [[10.97, 0.0, 0.0], [-5.485, 9.5, 0.0], [0.0, 0.0, 24.442]], "sites_fractional": [["W", 0.1649, 0.6846, 0.0526], ["S", 0.8315, 0.3524, 0.9878], ["S", 0.8318, 0.3499, 0.1151], ["W", 0.3323, 0.0184, 0.0517], ["S", 0.997, 0.6846, 0.9895], ["S", 0.9983, 0.685, 0.1162], ["W", 0.1652, 0.1844, 0.0508], ["S", 0.8318, 0.8512, 0.988], ["S", 0.8314, 0.8514, 0.1162], ["W", 0.3312, 0.5185, 0.0512], ["S", 0.9982, 0.1842, 0.9878], ["S", 0.9996, 0.1854, 0.1154], ["W", 0.498, 0.8509, 0.0521], ["S", 0.1643, 0.5192, 0.9878], ["S", 0.1649, 0.518, 0.1156], ["W", 0.4987, 0.3511, 0.0509], ["S", 0.1648, 0.0167, 0.9874], ["S", 0.1663, 0.02, 0.115], ["W", 0.6647, 0.6854, 0.0519], ["S", 0.333, 0.3525, 0.9867], ["S", 0.3316, 0.3516, 0.1144], ["W", 0.8316, 0.0175, 0.052], ["S", 0.4983, 0.6853, 0.9878], ["S", 0.4969, 0.6836, 0.1158], ["W", 0.6644, 0.1843, 0.0514], ["S", 0.3311, 0.8504, 0.9881], ["S", 0.3315, 0.8518, 0.1161], ["W", 0.8314, 0.5177, 0.0523], ["S", 0.4987, 0.1845, 0.9872], ["S", 0.4988, 0.1862, 0.1155], ["W", 0.9981, 0.852, 0.0523], ["S", 0.6668, 0.5196, 0.9881], ["S", 0.6637, 0.5178, 0.115], ["W", 0.9989, 0.3517, 0.0515], ["S", 0.6649, 0.0173, 0.9878], ["S", 0.6649, 0.0182, 0.1157], ["O", 0.4094, 0.0101, 0.3185], ["Mg", 0.8241, 0.3586, 0.7583], ["Mg", 0.2929, 0.0037, 0.6237], ["O", 0.5607, 0.4069, 0.8711], ["O", 0.1852, 0.278, 0.2929], ["Mg", 0.9557, 0.5945, 0.2778], ["O", 0.8934, 0.9698, 0.694], ["B", 0.2701, 0.3022, 0.7585], ["Mg", 0.661, 0.1954, 0.4563], ["O", 0.9418, 0.1003, 0.4393], ["O", 0.2036, 0.2041, 0.5044], ["O", 0.7303, 0.4407, 0.806], ["O", 0.3009, 0.076, 0.4244], ["O", 0.1551, 0.3487, 0.6595], ["O", 0.676, 0.5739, 0.4023], ["O", 0.6649, 0.5812, 0.5231], ["O", 0.1548, 0.9067, 0.6995], ["O", 0.9659, 0.4634, 0.6132], ["Mg", 0.0737, 0.1013, 0.5644], ["B", 0.3746, 0.6056, 0.8478], ["Mg", 0.0578, 0.8206, 0.5194], ["O", 0.9654, 0.0376, 0.8236], ["Mg", 0.5164, 0.3927, 0.5465], ["B", 0.2252, 0.6245, 0.2594], ["O", 0.5271, 0.3729, 0.3472], ["O", 0.8255, 0.838, 0.345], ["O", 0.9473, 0.6511, 0.5753], ["B", 0.2654, 0.3482, 0.4965], ["B", 0.6162, 0.3496, 0.8367], ["O", 0.0621, 0.7681, 0.3377], ["B", 0.6546, 0.4843, 0.3585], ["O", 0.7205, 0.073, 0.662], ["B", 0.1721, 0.2125, 0.3414], ["O", 0.5226, 0.8333, 0.3586], ["Mg", 0.5267, 0.6221, 0.4906], ["O", 0.4012, 0.4031, 0.7804], ["Mg", 0.8836, 0.0358, 0.3642], ["O", 0.9517, 0.2891, 0.7149], ["B", 0.0896, 0.3285, 0.7077], ["O", 0.9404, 0.9021, 0.5492], ["Mg", 0.7138, 0.4857, 0.4674], ["O", 0.093, 0.6899, 0.8739], ["Mg", 0.0546, 0.3467, 0.2829], ["Mg", 0.8058, 0.0692, 0.7334], ["O", 0.0782, 0.0695, 0.3463], ["O", 0.7287, 0.3373, 0.6847], ["O", 0.4619, 0.4593, 0.6884], ["O", 0.2356, 0.2814, 0.388], ["Mg", 0.9982, 0.2894, 0.4667], ["O", 0.413, 0.7106, 0.5153], ["Mg", 0.7944, 0.3175, 0.3415], ["Mg", 0.7819, 0.9548, 0.6227], ["B", 0.0173, 0.5749, 0.5778], ["O", 0.8847, 0.2192, 0.8731], ["O", 0.5109, 0.0064, 0.4716], ["O", 0.8443, 0.7839, 0.8304], ["Mg", 0.5022, 0.598, 0.6296], ["Mg", 0.0845, 0.3283, 0.8384], ["O", 0.7118, 0.1571, 0.7831], ["Mg", 0.2435, 0.8693, 0.2785], ["O", 0.8706, 0.174, 0.3131], ["O", 0.4907, 0.807, 0.7053], ["Mg", 0.5366, 0.026, 0.6852], ["O", 0.1176, 0.9249, 0.2433], ["O", 0.1869, 0.2181, 0.851], ["O", 0.1969, 0.1139, 0.6223], ["Mg", 0.1267, 0.0969, 0.4321], ["O", 0.3809, 0.4336, 0.5843], ["B", 0.5451, 0.1215, 0.3232], ["O", 0.9214, 0.6949, 0.6954], ["O", 0.8047, 0.3747, 0.4231], ["O", 0.6366, 0.4027, 0.6123], ["Mg", 0.3855, 0.0743, 0.4937], ["O", 0.7279, 0.9802, 0.5443], ["Mg", 0.4461, 0.9416, 0.3954], ["O", 0.9969, 0.4657, 0.3197], ["O", 0.9972, 0.4428, 0.8092], ["Mg", 0.8567, 0.915, 0.4782], ["Mg", 0.6672, 0.5951, 0.8327], ["Mg", 0.0258, 0.7928, 0.8346], ["O", 0.9321, 0.1651, 0.5817], ["Mg", 0.3256, 0.7906, 0.5652], ["Mg", 0.1621, 0.6377, 0.8107], ["B", 0.5768, 0.1308, 0.7911], ["Mg", 0.376, 0.389, 0.8697], ["O", 0.6291, 0.2144, 0.2837], ["O", 0.0867, 0.734, 0.767], ["Mg", 0.9983, 0.9004, 0.3034], ["B", 0.1078, 0.0818, 0.8355], ["O", 0.664, 0.7967, 0.4518], ["Mg", 0.7999, 0.7136, 0.5725], ["Mg", 0.6347, 0.7334, 0.375], ["Mg", 0.5763, 0.8857, 0.4916], ["O", 0.8096, 0.4994, 0.2239], ["Mg", 0.63, 0.3864, 0.2643], ["Mg", 0.4122, 0.2891, 0.4155], ["O", 0.2272, 0.5078, 0.2456], ["Mg", 0.2191, 0.4784, 0.5878], ["O", 0.2581, 0.9284, 0.5471], ["B", 0.0534, 0.774, 0.7189], ["O", 0.6124, 0.1396, 0.3739], ["O", 0.7703, 0.5124, 0.3272], ["Mg", 0.5387, 0.7621, 0.7773], ["B", 0.8451, 0.905, 0.8151], ["Mg", 0.1334, 0.6239, 0.3655], ["O", 0.3539, 0.6535, 0.6312], ["O", 0.1516, 0.6822, 0.2394], ["Mg", 0.3151, 0.3044, 0.6462], ["O", 0.1645, 0.3392, 0.7573], ["B", 0.4337, 0.7182, 0.33], ["O", 0.2551, 0.7651, 0.4192], ["O", 0.1578, 0.9927, 0.8262], ["O", 0.2604, 0.4866, 0.8681], ["O", 0.0519, 0.4813, 0.4334], ["O", 0.3062, 0.7053, 0.3079], ["O", 0.5478, 0.204, 0.8306], ["B", 0.4966, 0.4965, 0.7399], ["B", 0.8225, 0.1218, 0.5431], ["O", 0.6981, 0.7414, 0.6314], ["O", 0.5072, 0.6264, 0.8548], ["O", 0.3576, 0.6957, 0.8135], ["O", 0.9282, 0.6073, 0.4524], ["O", 0.4946, 0.4301, 0.2325], ["O", 0.2489, 0.1831, 0.7345], ["Mg", 0.8349, 0.5242, 0.6449], ["Mg", 0.2847, 0.0256, 0.7641], ["Mg", 0.8865, 0.719, 0.3917], ["O", 0.1404, 0.616, 0.5501], ["Mg", 0.363, 0.4497, 0.2785], ["O", 0.3969, 0.423, 0.4736], ["B", 0.4037, 0.7734, 0.6618], ["Mg", 0.1722, 0.8839, 0.4045], ["O", 0.5488, 0.2866, 0.4848], ["O", 0.6117, 0.6212, 0.7549], ["B", 0.9311, 0.4893, 0.4371], ["O", 0.467, 0.0382, 0.7595], ["O", 0.4909, 0.1697, 0.6507], ["O", 0.0125, 0.8782, 0.4449], ["O", 0.7365, 0.9053, 0.7887], ["O", 0.1822, 0.4095, 0.5065], ["O", 0.3779, 0.8773, 0.6402], ["Mg", 0.0869, 0.0403, 0.6869], ["O", 0.4633, 0.613, 0.3255], ["Mg", 0.8683, 0.264, 0.6395], ["Mg", 0.7798, 0.7624, 0.7046], ["O", 0.8178, 0.217, 0.5088], ["Mg", 0.2281, 0.614, 0.4759], ["B", 0.6115, 0.2991, 0.6496], ["H", 0.7884, 0.1283, 0.2899], ["H", 0.1339, 0.975, 0.2095], ["H", 0.8304, 0.4787, 0.1882], ["H", 0.5249, 0.4811, 0.1988], ["H", 0.9533, 0.4599, 0.8404], ["H", 0.81, 0.1864, 0.8447], ["H", 0.8564, 0.1453, 0.8994], ["H", 0.1199, 0.695, 0.9113]]}, "structure_after_r2scan": {"lattice_angstrom": [[10.97, 0.0, 0.0], [-5.485, 9.5, 0.0], [0.0, 0.0, 24.442]], "sites_fractional": [["W", 0.165, 0.7198, 0.0506], ["S", 0.8324, 0.3872, 0.9852], ["S", 0.8328, 0.3846, 0.1131], ["W", 0.3328, 0.0535, 0.0504], ["S", 0.9975, 0.7213, 0.9871], ["S", 0.9988, 0.7199, 0.1151], ["W", 0.1662, 0.2197, 0.0498], ["S", 0.8327, 0.887, 0.9859], ["S", 0.8314, 0.8872, 0.1147], ["W", 0.3323, 0.5538, 0.0495], ["S", 0.0004, 0.2198, 0.9859], ["S", 0.9999, 0.2207, 0.1141], ["W", 0.4987, 0.8864, 0.0503], ["S", 0.1659, 0.5543, 0.9857], ["S", 0.1657, 0.5529, 0.114], ["W", 0.4997, 0.3862, 0.0496], ["S", 0.1654, 0.052, 0.9861], ["S", 0.1664, 0.0546, 0.1145], ["W", 0.6654, 0.7207, 0.05], ["S", 0.3336, 0.3863, 0.9854], ["S", 0.3325, 0.387, 0.1135], ["W", 0.8323, 0.0535, 0.05], ["S", 0.4992, 0.7211, 0.9857], ["S", 0.4979, 0.7192, 0.1144], ["W", 0.6651, 0.2193, 0.0494], ["S", 0.3321, 0.8867, 0.9862], ["S", 0.3321, 0.8863, 0.1148], ["W", 0.8323, 0.5534, 0.0502], ["S", 0.4982, 0.2188, 0.9855], ["S", 0.5001, 0.2206, 0.1144], ["W", 0.9986, 0.8871, 0.051], ["S", 0.6667, 0.5547, 0.9859], ["S", 0.6651, 0.5538, 0.1137], ["W", 0.9999, 0.387, 0.0494], ["S", 0.6649, 0.0523, 0.9856], ["S", 0.6657, 0.0537, 0.1142], ["O", 0.4158, 0.0025, 0.317], ["Mg", 0.8222, 0.3531, 0.759], ["Mg", 0.2919, 0.9949, 0.6235], ["O", 0.5584, 0.3984, 0.8737], ["O", 0.1877, 0.2712, 0.2915], ["Mg", 0.9548, 0.587, 0.2788], ["O", 0.8888, 0.9573, 0.6971], ["B", 0.2682, 0.2937, 0.7598], ["Mg", 0.6614, 0.1861, 0.457], ["O", 0.941, 0.0913, 0.4383], ["O", 0.2015, 0.1934, 0.5038], ["O", 0.7285, 0.4324, 0.8085], ["O", 0.3012, 0.0665, 0.4236], ["O", 0.1529, 0.3397, 0.6612], ["O", 0.6735, 0.5643, 0.4036], ["O", 0.663, 0.5717, 0.5237], ["O", 0.1509, 0.8969, 0.7014], ["O", 0.965, 0.4537, 0.6145], ["Mg", 0.0733, 0.0903, 0.5642], ["B", 0.3732, 0.5997, 0.8497], ["Mg", 0.0561, 0.8086, 0.5181], ["O", 0.9644, 0.0275, 0.8288], ["Mg", 0.5139, 0.3823, 0.5467], ["B", 0.2222, 0.6162, 0.2572], ["O", 0.5306, 0.363, 0.3471], ["O", 0.8261, 0.8275, 0.3437], ["O", 0.9459, 0.6405, 0.5753], ["B", 0.264, 0.3382, 0.4968], ["B", 0.6138, 0.341, 0.839], ["O", 0.0635, 0.7596, 0.3363], ["B", 0.6562, 0.475, 0.36], ["O", 0.7196, 0.0651, 0.6636], ["B", 0.1739, 0.2055, 0.3404], ["O", 0.5209, 0.8218, 0.3571], ["Mg", 0.5277, 0.6127, 0.4887], ["O", 0.3994, 0.3949, 0.7815], ["Mg", 0.8825, 0.0262, 0.363], ["O", 0.9496, 0.2805, 0.7168], ["B", 0.0877, 0.3202, 0.7095], ["O", 0.9401, 0.8916, 0.5478], ["Mg", 0.7148, 0.4767, 0.4687], ["O", 0.0948, 0.6818, 0.8756], ["Mg", 0.0546, 0.3373, 0.2816], ["Mg", 0.8031, 0.0607, 0.7353], ["O", 0.0778, 0.0629, 0.3453], ["O", 0.7249, 0.3282, 0.6859], ["O", 0.4612, 0.4513, 0.6895], ["O", 0.2376, 0.2735, 0.3871], ["Mg", 0.9969, 0.2793, 0.4674], ["O", 0.413, 0.7004, 0.5156], ["Mg", 0.7978, 0.3091, 0.3426], ["Mg", 0.7765, 0.9435, 0.6248], ["B", 0.0167, 0.5653, 0.5788], ["O", 0.8781, 0.2019, 0.8711], ["O", 0.5108, 0.9966, 0.4709], ["O", 0.8436, 0.7739, 0.8316], ["Mg", 0.502, 0.5871, 0.6293], ["Mg", 0.0807, 0.32, 0.8392], ["O", 0.7094, 0.1512, 0.7841], ["Mg", 0.2476, 0.8637, 0.2781], ["O", 0.8742, 0.1658, 0.3113], ["O", 0.4915, 0.8, 0.7065], ["Mg", 0.5351, 0.0191, 0.6863], ["O", 0.1346, 0.9369, 0.2439], ["O", 0.1868, 0.2113, 0.853], ["O", 0.1936, 0.1031, 0.6233], ["Mg", 0.1269, 0.0881, 0.4309], ["O", 0.3773, 0.4209, 0.5853], ["B", 0.5513, 0.1137, 0.3225], ["O", 0.9197, 0.6827, 0.6959], ["O", 0.8058, 0.3659, 0.4245], ["O", 0.6338, 0.3926, 0.6125], ["Mg", 0.3848, 0.0635, 0.493], ["O", 0.7231, 0.9684, 0.5464], ["Mg", 0.4488, 0.9329, 0.3945], ["O", 0.9982, 0.4573, 0.3186], ["O", 0.9941, 0.4348, 0.8107], ["Mg", 0.8575, 0.9052, 0.4765], ["Mg", 0.6658, 0.5862, 0.8342], ["Mg", 0.0263, 0.7837, 0.8359], ["O", 0.9305, 0.1523, 0.5829], ["Mg", 0.3261, 0.7814, 0.5659], ["Mg", 0.1627, 0.6284, 0.8116], ["B", 0.5739, 0.1233, 0.7925], ["Mg", 0.3752, 0.3852, 0.8695], ["O", 0.636, 0.2094, 0.2834], ["O", 0.0836, 0.7222, 0.7683], ["Mg", 0.002, 0.8935, 0.3028], ["B", 0.1084, 0.074, 0.8383], ["O", 0.664, 0.7892, 0.4506], ["Mg", 0.7996, 0.705, 0.5725], ["Mg", 0.6345, 0.7245, 0.3733], ["Mg", 0.5762, 0.8762, 0.492], ["O", 0.8035, 0.5112, 0.2262], ["Mg", 0.628, 0.379, 0.267], ["Mg", 0.4129, 0.2809, 0.4155], ["O", 0.223, 0.4992, 0.2421], ["Mg", 0.2184, 0.4692, 0.5884], ["O", 0.2568, 0.9179, 0.5469], ["B", 0.0509, 0.7629, 0.7201], ["O", 0.6177, 0.1297, 0.3733], ["O", 0.7755, 0.5049, 0.3307], ["Mg", 0.5391, 0.7574, 0.7786], ["B", 0.8442, 0.8961, 0.8181], ["Mg", 0.1358, 0.6136, 0.365], ["O", 0.3559, 0.6459, 0.6319], ["O", 0.1489, 0.6761, 0.2382], ["Mg", 0.3131, 0.2938, 0.6478], ["O", 0.1627, 0.3309, 0.7591], ["B", 0.4339, 0.7088, 0.3269], ["O", 0.2562, 0.7559, 0.4184], ["O", 0.158, 0.9848, 0.828], ["O", 0.2551, 0.4808, 0.8684], ["O", 0.053, 0.4725, 0.433], ["O", 0.3054, 0.6959, 0.3055], ["O", 0.5442, 0.1955, 0.8324], ["B", 0.495, 0.4886, 0.7411], ["B", 0.82, 0.1095, 0.5446], ["O", 0.6981, 0.7309, 0.6322], ["O", 0.5033, 0.6141, 0.858], ["O", 0.3605, 0.6931, 0.8158], ["O", 0.9303, 0.5996, 0.4534], ["O", 0.4885, 0.4097, 0.2297], ["O", 0.2466, 0.1747, 0.7354], ["Mg", 0.8321, 0.5134, 0.6447], ["Mg", 0.2827, 0.0183, 0.7647], ["Mg", 0.8856, 0.7074, 0.3904], ["O", 0.1408, 0.6064, 0.5514], ["Mg", 0.3616, 0.4428, 0.2735], ["O", 0.3956, 0.413, 0.4739], ["B", 0.4046, 0.7656, 0.6628], ["Mg", 0.1728, 0.8741, 0.404], ["O", 0.5484, 0.2769, 0.485], ["O", 0.6098, 0.6138, 0.7567], ["B", 0.9326, 0.4813, 0.4378], ["O", 0.4647, 0.0306, 0.7607], ["O", 0.4871, 0.1609, 0.6517], ["O", 0.0124, 0.8689, 0.4433], ["O", 0.7356, 0.9005, 0.7934], ["O", 0.1809, 0.3994, 0.5072], ["O", 0.377, 0.8689, 0.6412], ["Mg", 0.083, 0.0301, 0.6879], ["O", 0.4662, 0.6058, 0.3202], ["Mg", 0.8704, 0.2544, 0.6403], ["Mg", 0.7786, 0.7494, 0.7053], ["O", 0.8168, 0.2051, 0.5099], ["Mg", 0.2282, 0.6051, 0.4763], ["B", 0.6085, 0.29, 0.6504], ["H", 0.7914, 0.123, 0.2882], ["H", 0.1736, 0.0287, 0.2278], ["H", 0.8213, 0.512, 0.1879], ["H", 0.5337, 0.4702, 0.199], ["H", 0.9501, 0.4541, 0.8414], ["H", 0.8058, 0.182, 0.8422], ["H", 0.8586, 0.11, 0.8829], ["H", 0.14, 0.6992, 0.9104]]}, "definitions": "The barrier for holes is the channel's valence edge less the insulator's, and that for electrons is the insulator's conduction edge less the channel's. By our own rule, the glass's valence edge passes over one filled level for every 20 anions, which in oxides usually puts it 0.2 to 0.7 eV under the highest, and with nitrogen can put it further. Its conduction edge passes over up to as many empty levels that are spread over fewer than ten atoms.", "run_times": ["r²SCAN and HSE06 on the channel in our DFT code, 2 runs (3 to 12 atoms): 22 to 28 s each on 16 vCPUs (AMD EPYC, Intel Xeon).", "melt, quench and vibrations of the glass with PET-MAD, 6 runs (129 atoms): 2,353 to 2,825 s each on 4 vCPUs (AMD EPYC).", "r²SCAN relaxation of the glass in our DFT code, 6 runs (129 atoms): 136 to 597 s each on 16 vCPUs (AMD EPYC, Intel Xeon).", "levels of the glass in our DFT code, once with HSE06 and twice with dielectric-dependent PBE0, 6 runs (129 atoms): 251 to 660 s each on 16 vCPUs (Intel Xeon).", "melt and quench of the film with PET-MAD, 16 runs (156 atoms): 1,926 to 3,214 s each on 4 vCPUs (AMD EPYC).", "relaxation of the sheet on the film with PET-MAD and D3, 16 runs (192 atoms): 480 to 947 s each on 4 vCPUs (AMD EPYC, Intel Xeon).", "r²SCAN+rVV10 relaxation of the stack in our DFT code, 16 runs (192 atoms): 54 to 220 s each on 16 vCPUs (AMD EPYC, Intel Xeon)."]}